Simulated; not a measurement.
{"formula": "SrAu2P", "space_group": "I-4m2", "property": "optical response and colour of a metal", "method": {"name": "r²SCAN", "program": "dft", "known_error": "In our tests on 21 metals, its reflectance near 633 nm missed the measured one by 4 percentage points in the median, but by 19 to 28 in copper, TiN and AuAl₂, and in an earlier test by 38 in VN."}, "notes": ["The spectrum is that of independent particles, without local fields or spin–orbit coupling. The free electrons' damping isn't calculated, but taken as 0.1 eV. The transitions between bands are smeared by 0.1 eV, and their lifetimes, which would smooth peaks and dips, are left out.", "A reflectance is a flat surface's at normal incidence, and the colour is that of its mirror reflection in daylight. They and ε are means over polarisations. The film is free-standing and has that mean ε, and the sunlight is AM1.5G. The sphere is far smaller than the wavelength, and a value for a range is a mean over photon energy.", "r²SCAN puts the filled d bands of Au too high, so any transitions from them begin too low, in a true metal by some tenths of an eV.", "The lowest plasmon is taken as the first energy at which ε₁ rises through zero with an ε₂ under 2, or under 5 if that zero is sharp. The strongest peak of energy loss can lie far higher. Over 8 eV ε₁ often grazes zero, so the plasmon can be many eV wide, and another zero could have counted. Its energy hasn't been tested against measurement."], "values": {"unscreened_plasma_energy_of_free_electrons_eV": 3.31, "least_unscreened_plasma_energy_over_polarisations_eV": 2.82, "polarisation_of_plasmon_and_onset": "along c", "lowest_plasmon_eV": 8.8, "interband_onset_eV": null, "reflectance_percent": {"450 nm": 50, "550 nm": 31, "633 nm": 29, "650 nm": 29}, "permittivity_at_633_nm": {"ε1": 9.3, "ε2": 4.6}, "interband_ε2": {"0.5 eV": 9.3, "0.75 eV": 5.5, "1 eV": 3.6, "1.25 eV": 3.3, "1.5 eV": 4.5, "2 eV": 4.5, "3 eV": 23, "5 eV": 6.2}, "colour_CIELAB": {"L*": 63, "a*": 5, "b*": -20, "C*": 20}, "sunlight_absorbed_by_an_opaque_piece_percent": 63, "daylight_through_a_10_nm_film_percent": 53, "width_of_hyperbolic_range_eV": 0.0, "absorption_of_a_small_sphere_in_water_um2_per_um3": {"400 to 700 nm": 6.1, "700 to 1350 nm": 8.2}, "mean_interband_ε2_from_800_to_2500_nm": 4.7}, "structure": {"cell": {"a": 4.38, "c": 9.604}, "sites": [["Sr", "2a", 0, 0, 0], ["Au", "4e", 0, 0, 0.3533], ["P", "2c", 0, 0.5, 0.25]], "relaxed_in": "r²SCAN", "starting_structure": "a calculated one from the Alexandria database"}, "ground_state": {"method": "r²SCAN", "program": "dft", "energy_above_hull_meV_per_atom": 45, "magnetic_order": "none"}, "notes_on_the_results": {"notes": ["The free electrons' plasma energy is 3.31 eV (2.8 across c and 4.1 along c). The plasmon is given for light polarised along c, where the crystal conducts best. That polarisation's ε₁ first rises through zero at 1.20 eV, but with an ε₂ of 3.6 that is too damped to count as a plasmon. With such a loss a zero counts only if its width is under a fifth of its energy, and this one's width is 0.30 eV, which depends on the assumed damping. The lowest zero that is sharp, or has little loss, is the plasmon at 8.80 eV.", "Up to 8 eV, the mean ε₂ of the transitions between bands has local peaks of 9.7 at 0.5 eV, 4.8 at 1.6 eV and 27 at 2.9 eV. For light polarised along c, the ε₂ of the transitions between bands is already over 1 at 0.3 eV, the lowest energy that is looked at, so no onset is given. A clear window, in which it stays under 1 just above the plasmon, is looked for only where the plasmon lies under 5 eV.", "At 633 nm, depending on the polarisation, it reflects 32% across c and 24% along c, a contrast of 7 points by the unrounded values.", "Between 0.5 and 5 eV, a small sphere of it in water absorbs with its most prominent peak at 1.08 eV, where its cross-section for each volume is 15 μm² per μm³ and ε is −3.3 + 3.7i for the polarisation that absorbs most. By 5 eV that cross-section has risen further, to 73. The sphere's plasmon needs ε₁ near −3.5 and a small ε₂.", "From 3.83 eV to 5.09 eV, ε₁ is negative for one polarisation and positive for another, and that is the widest of several such stretches. But to count as hyperbolic it has to be larger in size than ε₂ in both, and no such range is 0.05 eV wide. Within that stretch it comes nearest at 4.52 eV, where ε is −1.9 + 6.7i across c and 2.0 + 7.2i along c."]}, "run_times": {"this_property": ["r²SCAN single point with independent-particle optics (4 atoms, 600 k-points, 60 bands, k·p interpolation between the k-points): 19 s on 4 vCPUs (AMD EPYC)."]}}